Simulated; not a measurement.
{"series": "On HfF₄(100), HL hands one L to one Hf atom, and leaves with one of the surface's halogen atoms", "what_changes": "the ligand L", "about": "These values are gathered from the members' own records, and the series may have further members that aren't given here. A pair of members is compared in the methods that have both. The methods disagree on it if two put it in opposite orders, each by more than any stated margin, and it's otherwise too close to tell if one is within that margin. Signs are counted likewise. A percentage is null where the mean size is within the margin. Agreement between methods doesn't show that they're right.", "quantities": [{"quantity": "the barrier from the lowest earlier minimum on the surface to the saddle, in eV", "methods_and_checks": ["A model of a step in thermal atomic layer etching. Materials and reagents are varied systematically, so this pair needn't be a known or workable etch. A star marks what is bound to the surface. Each gas is the one written molecule, though some would condense or form dimers, as those of Al and Ga do strongly. Plane-wave PAW DFT on slabs in the DFT code, with no zero-point terms. A learned potential proposed the structures, r²SCAN+rVV10 converged them, and any other method is a single point on those. This sort missed our check against the temperatures at which chlorosilanes begin to exchange Cl for F on fluoride powders, which tests only an order. Over 14 cases, the path's highest point over the free reagent in r²SCAN+rVV10 put 16 of 22 like pairs (73%) in the measured order, where the mark was 75% and chance gives 50%. No other reagent or sort of surface was tested. Si(CH₃)₄, which doesn't react, lay above SiCl₄ on 5 of the 5 fluorides that have both values, where the mark was 5 of 6. No single step's measured barrier was found. RPBE has no dispersion term, so can put a state that dispersion binds, as it does a large adsorbed molecule, far too high. The methods' agreement is therefore also counted without it. A search with twice the effort and another seed led DFT to a highest saddle or a product over 0.1 eV lower in 8 of 28 repeated cases (by up to 1.19 eV), and to another sort of outcome in 3. On bare oxides alone, it found a lower one in 4 of 7. "], "members": [{"member": "Br", "note": "F* + HBr → Br* + HF. H goes to a terminal F of the same Hf atom. In r²SCAN+rVV10 this path's own products lie 0.3 eV above the saddle. In r²SCAN+rVV10 another proposed path, which wasn't followed, has a saddle 0.2 eV lower. Its own record lists a doubt.", "r²SCAN+rVV10": 0.6, "HSE06-D3(BJ)": 0.59, "rev-vdW-DF2": 0.54, "RPBE": 0.32, "ωB97M-V": 0.68}, {"member": "CH₃COO", "note": "F* + CH₃COOH → CH₃COO* + HF. H goes to a terminal F of the same Hf atom. In r²SCAN+rVV10 this path's own products lie 0.5 eV above the saddle. Its own record lists a doubt.", "r²SCAN+rVV10": 1.15, "HSE06-D3(BJ)": 1.24, "rev-vdW-DF2": 1.13, "RPBE": 1.23, "ωB97M-V": 1.2}, {"member": "Cl", "note": "F* + HCl → Cl* + HF. H goes to a terminal F of the same Hf atom. In r²SCAN+rVV10 this path's own products lie 0.4 eV above the saddle.", "r²SCAN+rVV10": 0.59, "HSE06-D3(BJ)": 0.59, "rev-vdW-DF2": 0.54, "RPBE": 0.36, "ωB97M-V": 0.67}, {"member": "HCOO", "note": "F* + HCOOH → HCOO* + HF. H goes to a terminal F of the same Hf atom. In r²SCAN+rVV10 this path's own products lie 0.5 eV above the saddle. Its own record lists a doubt.", "r²SCAN+rVV10": 1.21, "HSE06-D3(BJ)": 1.31, "rev-vdW-DF2": 1.21, "RPBE": 1.31, "ωB97M-V": 1.26}, {"member": "I", "note": "F* + HI → I* + HF. H goes to a terminal F of the same Hf atom. In r²SCAN+rVV10 this path's own products lie 0.4 eV above the saddle. In r²SCAN+rVV10 another proposed path, which wasn't followed, has a saddle 0.2 eV lower. Its own record lists a doubt.", "r²SCAN+rVV10": 0.7, "HSE06-D3(BJ)": 0.72, "rev-vdW-DF2": 0.64, "RPBE": 0.45, "ωB97M-V": 0.85}, {"member": "acac", "note": "F* + Hacac → acac* + HF. acac is acetylacetonate. H goes to a terminal F of the same Hf atom. In r²SCAN+rVV10 this path's own products lie 0.3 eV above the saddle. Its own record lists a doubt.", "r²SCAN+rVV10": 0.64, "HSE06-D3(BJ)": 0.66, "rev-vdW-DF2": 0.6, "RPBE": 0.65, "ωB97M-V": 0.68}, {"member": "hfac", "note": "F* + Hhfac → hfac* + HF. hfac is hexafluoroacetylacetonate. H goes to a terminal F of the same Hf atom. In r²SCAN+rVV10 this path's own products lie 0.2 eV above the saddle.", "r²SCAN+rVV10": 0.6, "HSE06-D3(BJ)": 0.62, "rev-vdW-DF2": 0.57, "RPBE": 0.61, "ωB97M-V": 0.6}], "agreement": {"margin": 0.03, "all methods but RPBE": {"on_each_member's_sign": {"agree": 7, "disagree": 0}, "on_each_pair's_order": {"agree": 15, "disagree": 0, "too_close_to_tell": 6}}, "all methods": {"on_each_member's_sign": {"agree": 7, "disagree": 0}, "on_each_pair's_order": {"agree": 13, "disagree": 4, "too_close_to_tell": 4}}, "HSE06-D3(BJ) against r²SCAN+rVV10": {"on_each_member's_sign": {"agree": 7, "disagree": 0}, "on_each_pair's_order": {"agree": 18, "disagree": 0, "too_close_to_tell": 3}, "mean_difference": 0.0343, "mean_absolute_difference_as_percent_of_the_mean_size": 4.7, "mean_absolute_difference_in_changes_between_members_as_percent_of_their_mean_size": 16.7}, "rev-vdW-DF2 against r²SCAN+rVV10": {"on_each_member's_sign": {"agree": 7, "disagree": 0}, "on_each_pair's_order": {"agree": 17, "disagree": 0, "too_close_to_tell": 4}, "mean_difference": -0.0371, "mean_absolute_difference_as_percent_of_the_mean_size": 4.7, "mean_absolute_difference_in_changes_between_members_as_percent_of_their_mean_size": 9.2}, "ωB97M-V against r²SCAN+rVV10": {"on_each_member's_sign": {"agree": 7, "disagree": 0}, "on_each_pair's_order": {"agree": 16, "disagree": 0, "too_close_to_tell": 5}, "mean_difference": 0.0643, "mean_absolute_difference_as_percent_of_the_mean_size": 8.2, "mean_absolute_difference_in_changes_between_members_as_percent_of_their_mean_size": 18.3}, "RPBE against r²SCAN+rVV10": {"on_each_member's_sign": {"agree": 7, "disagree": 0}, "on_each_pair's_order": {"agree": 16, "disagree": 2, "too_close_to_tell": 3}, "mean_difference": -0.08, "mean_absolute_difference_as_percent_of_the_mean_size": 17.5, "mean_absolute_difference_in_changes_between_members_as_percent_of_their_mean_size": 66.7}}}, {"quantity": "the largest rise on the whole way from the reactants to the products, any desorption included, in eV", "methods_and_checks": ["A model of a step in thermal atomic layer etching. Materials and reagents are varied systematically, so this pair needn't be a known or workable etch. A star marks what is bound to the surface. Each gas is the one written molecule, though some would condense or form dimers, as those of Al and Ga do strongly. Plane-wave PAW DFT on slabs in the DFT code, with no zero-point terms. A learned potential proposed the structures, r²SCAN+rVV10 converged them, and any other method is a single point on those. This sort missed our check against the temperatures at which chlorosilanes begin to exchange Cl for F on fluoride powders, which tests only an order. Over 14 cases, the path's highest point over the free reagent in r²SCAN+rVV10 put 16 of 22 like pairs (73%) in the measured order, where the mark was 75% and chance gives 50%. No other reagent or sort of surface was tested. Si(CH₃)₄, which doesn't react, lay above SiCl₄ on 5 of the 5 fluorides that have both values, where the mark was 5 of 6. No single step's measured barrier was found. RPBE has no dispersion term, so can put a state that dispersion binds, as it does a large adsorbed molecule, far too high. The methods' agreement is therefore also counted without it. A search with twice the effort and another seed led DFT to a highest saddle or a product over 0.1 eV lower in 8 of 28 repeated cases (by up to 1.19 eV), and to another sort of outcome in 3. On bare oxides alone, it found a lower one in 4 of 7. "], "members": [{"member": "Br", "note": "F* + HBr → Br* + HF. H goes to a terminal F of the same Hf atom. In r²SCAN+rVV10 this path's own products lie 0.3 eV above the saddle. In r²SCAN+rVV10 another proposed path, which wasn't followed, has a saddle 0.2 eV lower. In r²SCAN+rVV10 it is the leaving molecule's desorption (with any later settling of the surface), after the exchange, from the most strongly bound state that a separate search found, into which no path was calculated. Along the path alone it's 0.94 eV. Its own record lists a doubt.", "r²SCAN+rVV10": 1.05, "HSE06-D3(BJ)": 0.85, "rev-vdW-DF2": 0.8, "RPBE": 0.53, "ωB97M-V": 0.92}, {"member": "CH₃COO", "note": "F* + CH₃COOH → CH₃COO* + HF. H goes to a terminal F of the same Hf atom. In r²SCAN+rVV10 this path's own products lie 0.5 eV above the saddle. Its path ends far above the lowest product."}, {"member": "Cl", "note": "F* + HCl → Cl* + HF. H goes to a terminal F of the same Hf atom. In r²SCAN+rVV10 this path's own products lie 0.4 eV above the saddle.", "r²SCAN+rVV10": 0.96, "HSE06-D3(BJ)": 0.75, "rev-vdW-DF2": 0.78, "RPBE": 0.51, "ωB97M-V": 0.88}, {"member": "HCOO", "note": "F* + HCOOH → HCOO* + HF. H goes to a terminal F of the same Hf atom. In r²SCAN+rVV10 this path's own products lie 0.5 eV above the saddle. Its path ends far above the lowest product."}, {"member": "I", "note": "F* + HI → I* + HF. H goes to a terminal F of the same Hf atom. In r²SCAN+rVV10 this path's own products lie 0.4 eV above the saddle. In r²SCAN+rVV10 another proposed path, which wasn't followed, has a saddle 0.2 eV lower. Its own record lists a doubt.", "r²SCAN+rVV10": 1.06, "HSE06-D3(BJ)": 0.84, "rev-vdW-DF2": 0.9, "RPBE": 0.68, "ωB97M-V": 1.04}, {"member": "acac", "note": "F* + Hacac → acac* + HF. acac is acetylacetonate. H goes to a terminal F of the same Hf atom. In r²SCAN+rVV10 this path's own products lie 0.3 eV above the saddle. Its rise runs up to a product that has a lower form."}, {"member": "hfac", "note": "F* + Hhfac → hfac* + HF. hfac is hexafluoroacetylacetonate. H goes to a terminal F of the same Hf atom. In r²SCAN+rVV10 this path's own products lie 0.2 eV above the saddle.", "r²SCAN+rVV10": 0.83, "HSE06-D3(BJ)": 0.63, "rev-vdW-DF2": 0.67, "RPBE": 0.93, "ωB97M-V": 0.75}], "agreement": {"margin": 0.03, "all methods but RPBE": {"on_each_member's_sign": {"agree": 4, "disagree": 0}, "on_each_pair's_order": {"agree": 4, "disagree": 0, "too_close_to_tell": 2}}, "all methods": {"on_each_member's_sign": {"agree": 4, "disagree": 0}, "on_each_pair's_order": {"agree": 1, "disagree": 3, "too_close_to_tell": 2}}, "HSE06-D3(BJ) against r²SCAN+rVV10": {"on_each_member's_sign": {"agree": 4, "disagree": 0}, "on_each_pair's_order": {"agree": 5, "disagree": 0, "too_close_to_tell": 1}, "mean_difference": -0.208, "mean_absolute_difference_as_percent_of_the_mean_size": 21.3, "mean_absolute_difference_in_changes_between_members_as_percent_of_their_mean_size": 9.0}, "rev-vdW-DF2 against r²SCAN+rVV10": {"on_each_member's_sign": {"agree": 4, "disagree": 0}, "on_each_pair's_order": {"agree": 4, "disagree": 0, "too_close_to_tell": 2}, "mean_difference": -0.187, "mean_absolute_difference_as_percent_of_the_mean_size": 19.2, "mean_absolute_difference_in_changes_between_members_as_percent_of_their_mean_size": 37.2}, "ωB97M-V against r²SCAN+rVV10": {"on_each_member's_sign": {"agree": 4, "disagree": 0}, "on_each_pair's_order": {"agree": 5, "disagree": 0, "too_close_to_tell": 1}, "mean_difference": -0.0775, "mean_absolute_difference_as_percent_of_the_mean_size": 7.9, "mean_absolute_difference_in_changes_between_members_as_percent_of_their_mean_size": 42.3}, "RPBE against r²SCAN+rVV10": {"on_each_member's_sign": {"agree": 4, "disagree": 0}, "on_each_pair's_order": {"agree": 1, "disagree": 3, "too_close_to_tell": 2}, "mean_difference": -0.312, "mean_absolute_difference_as_percent_of_the_mean_size": 37.2, "mean_absolute_difference_in_changes_between_members_as_percent_of_their_mean_size": 247.4}}}, {"quantity": "the saddle's energy from the gas, in eV", "methods_and_checks": ["A model of a step in thermal atomic layer etching. Materials and reagents are varied systematically, so this pair needn't be a known or workable etch. A star marks what is bound to the surface. Each gas is the one written molecule, though some would condense or form dimers, as those of Al and Ga do strongly. Plane-wave PAW DFT on slabs in the DFT code, with no zero-point terms. A learned potential proposed the structures, r²SCAN+rVV10 converged them, and any other method is a single point on those. This sort missed our check against the temperatures at which chlorosilanes begin to exchange Cl for F on fluoride powders, which tests only an order. Over 14 cases, the path's highest point over the free reagent in r²SCAN+rVV10 put 16 of 22 like pairs (73%) in the measured order, where the mark was 75% and chance gives 50%. No other reagent or sort of surface was tested. Si(CH₃)₄, which doesn't react, lay above SiCl₄ on 5 of the 5 fluorides that have both values, where the mark was 5 of 6. No single step's measured barrier was found. RPBE has no dispersion term, so can put a state that dispersion binds, as it does a large adsorbed molecule, far too high. The methods' agreement is therefore also counted without it. A search with twice the effort and another seed led DFT to a highest saddle or a product over 0.1 eV lower in 8 of 28 repeated cases (by up to 1.19 eV), and to another sort of outcome in 3. On bare oxides alone, it found a lower one in 4 of 7. "], "members": [{"member": "Br", "note": "F* + HBr → Br* + HF. H goes to a terminal F of the same Hf atom. In r²SCAN+rVV10 this path's own products lie 0.3 eV above the saddle. In r²SCAN+rVV10 another proposed path, which wasn't followed, has a saddle 0.2 eV lower. Its own record lists a doubt.", "r²SCAN+rVV10": -0.1, "HSE06-D3(BJ)": -0.01, "rev-vdW-DF2": 0.03, "RPBE": 0.53, "ωB97M-V": 0.04}, {"member": "CH₃COO", "note": "F* + CH₃COOH → CH₃COO* + HF. H goes to a terminal F of the same Hf atom. In r²SCAN+rVV10 this path's own products lie 0.5 eV above the saddle. Its own record lists a doubt.", "r²SCAN+rVV10": -0.76, "HSE06-D3(BJ)": -0.52, "rev-vdW-DF2": -0.48, "RPBE": 0.56, "ωB97M-V": -0.72}, {"member": "Cl", "note": "F* + HCl → Cl* + HF. H goes to a terminal F of the same Hf atom. In r²SCAN+rVV10 this path's own products lie 0.4 eV above the saddle.", "r²SCAN+rVV10": -0.13, "HSE06-D3(BJ)": -0.01, "rev-vdW-DF2": 0.01, "RPBE": 0.51, "ωB97M-V": 0.01}, {"member": "HCOO", "note": "F* + HCOOH → HCOO* + HF. H goes to a terminal F of the same Hf atom. In r²SCAN+rVV10 this path's own products lie 0.5 eV above the saddle. Its own record lists a doubt.", "r²SCAN+rVV10": -0.51, "HSE06-D3(BJ)": -0.26, "rev-vdW-DF2": -0.24, "RPBE": 0.65, "ωB97M-V": -0.47}, {"member": "I", "note": "F* + HI → I* + HF. H goes to a terminal F of the same Hf atom. In r²SCAN+rVV10 this path's own products lie 0.4 eV above the saddle. In r²SCAN+rVV10 another proposed path, which wasn't followed, has a saddle 0.2 eV lower. Its own record lists a doubt.", "r²SCAN+rVV10": 0.03, "HSE06-D3(BJ)": 0.09, "rev-vdW-DF2": 0.16, "RPBE": 0.68, "ωB97M-V": 0.19}, {"member": "acac", "note": "F* + Hacac → acac* + HF. acac is acetylacetonate. H goes to a terminal F of the same Hf atom. In r²SCAN+rVV10 this path's own products lie 0.3 eV above the saddle. Its own record lists a doubt.", "r²SCAN+rVV10": -1.46, "HSE06-D3(BJ)": -1.24, "rev-vdW-DF2": -1.1, "RPBE": 0.27, "ωB97M-V": -1.49}, {"member": "hfac", "note": "F* + Hhfac → hfac* + HF. hfac is hexafluoroacetylacetonate. H goes to a terminal F of the same Hf atom. In r²SCAN+rVV10 this path's own products lie 0.2 eV above the saddle.", "r²SCAN+rVV10": -0.98, "HSE06-D3(BJ)": -0.63, "rev-vdW-DF2": -0.54, "RPBE": 0.93, "ωB97M-V": -0.95}], "agreement": {"margin": 0.03, "all methods but RPBE": {"on_each_member's_sign": {"agree": 4, "disagree": 1, "too_close_to_tell": 2}, "on_each_pair's_order": {"agree": 20, "disagree": 0, "too_close_to_tell": 1}}, "all methods": {"on_each_member's_sign": {"agree": 0, "disagree": 6, "too_close_to_tell": 1}, "on_each_pair's_order": {"agree": 10, "disagree": 8, "too_close_to_tell": 3}}, "HSE06-D3(BJ) against r²SCAN+rVV10": {"on_each_member's_sign": {"agree": 4, "disagree": 0, "too_close_to_tell": 3}, "on_each_pair's_order": {"agree": 20, "disagree": 0, "too_close_to_tell": 1}, "mean_difference": 0.19, "mean_absolute_difference_as_percent_of_the_mean_size": 33.5, "mean_absolute_difference_in_changes_between_members_as_percent_of_their_mean_size": 19.1}, "rev-vdW-DF2 against r²SCAN+rVV10": {"on_each_member's_sign": {"agree": 4, "disagree": 0, "too_close_to_tell": 3}, "on_each_pair's_order": {"agree": 20, "disagree": 0, "too_close_to_tell": 1}, "mean_difference": 0.25, "mean_absolute_difference_as_percent_of_the_mean_size": 44.1, "mean_absolute_difference_in_changes_between_members_as_percent_of_their_mean_size": 22.3}, "ωB97M-V against r²SCAN+rVV10": {"on_each_member's_sign": {"agree": 4, "disagree": 1, "too_close_to_tell": 2}, "on_each_pair's_order": {"agree": 20, "disagree": 0, "too_close_to_tell": 1}, "mean_difference": 0.0743, "mean_absolute_difference_as_percent_of_the_mean_size": 14.6, "mean_absolute_difference_in_changes_between_members_as_percent_of_their_mean_size": 13.0}, "RPBE against r²SCAN+rVV10": {"on_each_member's_sign": {"agree": 0, "disagree": 6, "too_close_to_tell": 1}, "on_each_pair's_order": {"agree": 10, "disagree": 8, "too_close_to_tell": 3}, "mean_difference": 1.15, "mean_absolute_difference_as_percent_of_the_mean_size": 202.5, "mean_absolute_difference_in_changes_between_members_as_percent_of_their_mean_size": 97.5}}}, {"quantity": "the adsorption energy, in eV", "methods_and_checks": ["A model of a step in thermal atomic layer etching. Materials and reagents are varied systematically, so this pair needn't be a known or workable etch. A star marks what is bound to the surface. Each gas is the one written molecule, though some would condense or form dimers, as those of Al and Ga do strongly. Plane-wave PAW DFT on slabs in the DFT code, with no zero-point terms. A learned potential proposed the structures, r²SCAN+rVV10 converged them, and any other method is a single point on those. This sort missed our check against the temperatures at which chlorosilanes begin to exchange Cl for F on fluoride powders, which tests only an order. Over 14 cases, the path's highest point over the free reagent in r²SCAN+rVV10 put 16 of 22 like pairs (73%) in the measured order, where the mark was 75% and chance gives 50%. No other reagent or sort of surface was tested. Si(CH₃)₄, which doesn't react, lay above SiCl₄ on 5 of the 5 fluorides that have both values, where the mark was 5 of 6. No single step's measured barrier was found. RPBE has no dispersion term, so can put a state that dispersion binds, as it does a large adsorbed molecule, far too high. The methods' agreement is therefore also counted without it. A search with twice the effort and another seed led DFT to a highest saddle or a product over 0.1 eV lower in 8 of 28 repeated cases (by up to 1.19 eV), and to another sort of outcome in 3. On bare oxides alone, it found a lower one in 4 of 7. "], "members": [{"member": "Br", "note": "F* + HBr → Br* + HF. Its own record lists a doubt.", "r²SCAN+rVV10": -0.7, "HSE06-D3(BJ)": -0.6, "rev-vdW-DF2": -0.5, "RPBE": 0.21, "ωB97M-V": -0.64}, {"member": "CH₃COO", "note": "F* + CH₃COOH → CH₃COO* + HF. Its own record lists a doubt.", "r²SCAN+rVV10": -1.91, "HSE06-D3(BJ)": -1.76, "rev-vdW-DF2": -1.61, "RPBE": -0.67, "ωB97M-V": -1.91}, {"member": "Cl", "note": "F* + HCl → Cl* + HF.", "r²SCAN+rVV10": -0.72, "HSE06-D3(BJ)": -0.6, "rev-vdW-DF2": -0.53, "RPBE": 0.15, "ωB97M-V": -0.66}, {"member": "HCOO", "note": "F* + HCOOH → HCOO* + HF. Its own record lists a doubt.", "r²SCAN+rVV10": -1.72, "HSE06-D3(BJ)": -1.57, "rev-vdW-DF2": -1.45, "RPBE": -0.66, "ωB97M-V": -1.73}, {"member": "I", "note": "F* + HI → I* + HF. Its own record lists a doubt.", "r²SCAN+rVV10": -0.67, "HSE06-D3(BJ)": -0.62, "rev-vdW-DF2": -0.48, "RPBE": 0.23, "ωB97M-V": -0.66}, {"member": "acac", "note": "F* + Hacac → acac* + HF. acac is acetylacetonate. Its own record lists a doubt.", "r²SCAN+rVV10": -2.1, "HSE06-D3(BJ)": -1.89, "rev-vdW-DF2": -1.7, "RPBE": -0.38, "ωB97M-V": -2.17}, {"member": "hfac", "note": "F* + Hhfac → hfac* + HF. hfac is hexafluoroacetylacetonate.", "r²SCAN+rVV10": -1.58, "HSE06-D3(BJ)": -1.25, "rev-vdW-DF2": -1.11, "RPBE": 0.32, "ωB97M-V": -1.55}], "agreement": {"margin": 0.03, "all methods but RPBE": {"on_each_member's_sign": {"agree": 7, "disagree": 0}, "on_each_pair's_order": {"agree": 18, "disagree": 0, "too_close_to_tell": 3}}, "all methods": {"on_each_member's_sign": {"agree": 3, "disagree": 4}, "on_each_pair's_order": {"agree": 12, "disagree": 5, "too_close_to_tell": 4}}, "HSE06-D3(BJ) against r²SCAN+rVV10": {"on_each_member's_sign": {"agree": 7, "disagree": 0}, "on_each_pair's_order": {"agree": 18, "disagree": 0, "too_close_to_tell": 3}, "mean_difference": 0.159, "mean_absolute_difference_as_percent_of_the_mean_size": 11.8, "mean_absolute_difference_in_changes_between_members_as_percent_of_their_mean_size": 14.1}, "rev-vdW-DF2 against r²SCAN+rVV10": {"on_each_member's_sign": {"agree": 7, "disagree": 0}, "on_each_pair's_order": {"agree": 19, "disagree": 0, "too_close_to_tell": 2}, "mean_difference": 0.289, "mean_absolute_difference_as_percent_of_the_mean_size": 21.5, "mean_absolute_difference_in_changes_between_members_as_percent_of_their_mean_size": 17.6}, "ωB97M-V against r²SCAN+rVV10": {"on_each_member's_sign": {"agree": 7, "disagree": 0}, "on_each_pair's_order": {"agree": 18, "disagree": 0, "too_close_to_tell": 3}, "mean_difference": 0.0114, "mean_absolute_difference_as_percent_of_the_mean_size": 2.6, "mean_absolute_difference_in_changes_between_members_as_percent_of_their_mean_size": 7.3}, "RPBE against r²SCAN+rVV10": {"on_each_member's_sign": {"agree": 3, "disagree": 4}, "on_each_pair's_order": {"agree": 13, "disagree": 5, "too_close_to_tell": 3}, "mean_difference": 1.23, "mean_absolute_difference_as_percent_of_the_mean_size": 91.5, "mean_absolute_difference_in_changes_between_members_as_percent_of_their_mean_size": 65.6}}}, {"quantity": "the reaction energy, in eV", "methods_and_checks": ["A model of a step in thermal atomic layer etching. Materials and reagents are varied systematically, so this pair needn't be a known or workable etch. A star marks what is bound to the surface. Each gas is the one written molecule, though some would condense or form dimers, as those of Al and Ga do strongly. Plane-wave PAW DFT on slabs in the DFT code, with no zero-point terms. A learned potential proposed the structures, r²SCAN+rVV10 converged them, and any other method is a single point on those. This sort missed our check against the temperatures at which chlorosilanes begin to exchange Cl for F on fluoride powders, which tests only an order. Over 14 cases, the path's highest point over the free reagent in r²SCAN+rVV10 put 16 of 22 like pairs (73%) in the measured order, where the mark was 75% and chance gives 50%. No other reagent or sort of surface was tested. Si(CH₃)₄, which doesn't react, lay above SiCl₄ on 5 of the 5 fluorides that have both values, where the mark was 5 of 6. No single step's measured barrier was found. RPBE has no dispersion term, so can put a state that dispersion binds, as it does a large adsorbed molecule, far too high. The methods' agreement is therefore also counted without it. A search with twice the effort and another seed led DFT to a highest saddle or a product over 0.1 eV lower in 8 of 28 repeated cases (by up to 1.19 eV), and to another sort of outcome in 3. On bare oxides alone, it found a lower one in 4 of 7. "], "members": [{"member": "Br", "note": "F* + HBr → Br* + HF. Its own record lists a doubt.", "r²SCAN+rVV10": 0.24, "HSE06-D3(BJ)": 0.12, "rev-vdW-DF2": 0.27, "RPBE": 0.41, "ωB97M-V": 0.23}, {"member": "CH₃COO", "note": "F* + CH₃COOH → CH₃COO* + HF. The surface after is in the lowest form that was found with the ligand on that atom, and not the path's own. Its own record lists a doubt.", "r²SCAN+rVV10": -0.82, "rev-vdW-DF2": -0.62, "RPBE": 0.11, "HSE06-D3(BJ)": -0.79, "ωB97M-V": -0.86}, {"member": "Cl", "note": "F* + HCl → Cl* + HF.", "r²SCAN+rVV10": 0.24, "HSE06-D3(BJ)": 0.15, "rev-vdW-DF2": 0.25, "RPBE": 0.36, "ωB97M-V": 0.22}, {"member": "HCOO", "note": "F* + HCOOH → HCOO* + HF. The surface after is in the lowest form that was found with the ligand on that atom, and not the path's own. Its own record lists a doubt.", "r²SCAN+rVV10": -0.61, "rev-vdW-DF2": -0.41, "RPBE": 0.22, "HSE06-D3(BJ)": -0.55, "ωB97M-V": -0.64}, {"member": "I", "note": "F* + HI → I* + HF. Its own record lists a doubt.", "r²SCAN+rVV10": 0.39, "HSE06-D3(BJ)": 0.22, "rev-vdW-DF2": 0.42, "RPBE": 0.6, "ωB97M-V": 0.38}, {"member": "acac", "note": "F* + Hacac → acac* + HF. acac is acetylacetonate. The surface after is in the lowest form that was found with the ligand on that atom, and not the path's own. Its own record lists a doubt.", "r²SCAN+rVV10": -1.25, "rev-vdW-DF2": -1.0, "RPBE": -0.09, "HSE06-D3(BJ)": -1.23, "ωB97M-V": -1.35}, {"member": "hfac", "note": "F* + Hhfac → hfac* + HF. hfac is hexafluoroacetylacetonate. The surface after is in the lowest form that was found with the ligand on that atom, and not the path's own.", "r²SCAN+rVV10": -0.82, "rev-vdW-DF2": -0.48, "RPBE": 0.56, "HSE06-D3(BJ)": -0.67, "ωB97M-V": -0.87}], "agreement": {"margin": 0.03, "all methods but RPBE": {"on_each_member's_sign": {"agree": 7, "disagree": 0}, "on_each_pair's_order": {"agree": 19, "disagree": 0, "too_close_to_tell": 2}}, "all methods": {"on_each_member's_sign": {"agree": 4, "disagree": 3}, "on_each_pair's_order": {"agree": 16, "disagree": 3, "too_close_to_tell": 2}}, "HSE06-D3(BJ) against r²SCAN+rVV10": {"on_each_member's_sign": {"agree": 7, "disagree": 0}, "on_each_pair's_order": {"agree": 19, "disagree": 0, "too_close_to_tell": 2}, "mean_difference": -0.0171, "mean_absolute_difference_as_percent_of_the_mean_size": 14.6, "mean_absolute_difference_in_changes_between_members_as_percent_of_their_mean_size": 17.8}, "rev-vdW-DF2 against r²SCAN+rVV10": {"on_each_member's_sign": {"agree": 7, "disagree": 0}, "on_each_pair's_order": {"agree": 19, "disagree": 0, "too_close_to_tell": 2}, "mean_difference": 0.151, "mean_absolute_difference_as_percent_of_the_mean_size": 24.3, "mean_absolute_difference_in_changes_between_members_as_percent_of_their_mean_size": 19.8}, "ωB97M-V against r²SCAN+rVV10": {"on_each_member's_sign": {"agree": 7, "disagree": 0}, "on_each_pair's_order": {"agree": 19, "disagree": 0, "too_close_to_tell": 2}, "mean_difference": -0.0371, "mean_absolute_difference_as_percent_of_the_mean_size": 5.9, "mean_absolute_difference_in_changes_between_members_as_percent_of_their_mean_size": 4.6}, "RPBE against r²SCAN+rVV10": {"on_each_member's_sign": {"agree": 4, "disagree": 3}, "on_each_pair's_order": {"agree": 16, "disagree": 3, "too_close_to_tell": 2}, "mean_difference": 0.686, "mean_absolute_difference_as_percent_of_the_mean_size": 109.8, "mean_absolute_difference_in_changes_between_members_as_percent_of_their_mean_size": 80.0}}}]}